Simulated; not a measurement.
{"formula": "TbCl2F", "space_group": "C2/c", "property": "lattice thermal conductivity", "of": {"temperature_K": 600}, "method": {"name": "the phonons' Boltzmann equation with three-phonon, four-phonon and isotope scattering, and wave-like tunnelling between branches, on forces from r²SCAN", "program": "Our DFT code, phono3py 4.13 and FourPhonon 1.3, with our own scripts for the force constants", "known_error": "In our test of r²SCAN near 300 K on 7 crystals with such strongly damped phonons, it was typically a factor of 1.4 from the measured value, and mostly too low."}, "notes": ["The crystal is taken as perfectly ordered, and any mixing of its elements on one kind of site, as in a solid solution, would usually lower the conductivity, and greatly if their masses differ widely.", "The conductivity is a mean over directions, for the perfect lattice as it is at 0 K, whether or not that survives to this temperature.", "The force constants were fitted to the forces in 178 randomly displaced supercells, with Born charges found by perturbation theory in our DFT code with r²SCAN.", "The strongest bonds set the cubic forces' share, which says little of a loosely held atom.", "The carriers' medians are weighted by the heat that each mode carries, and that of the free path needn't be the product of the other two. These medians follow whichever modes still carry the heat, so more scattering can raise them.", "Branches are counted from the lowest at each wavevector.", "The phonons' mesh has 1,386 wavevectors, and a listed mode's share of the heat is that of all its equivalent wavevectors together. The modes nearest Γ also stand for the longer waves that the mesh misses, so their shares, and those of the lowest frequencies, depend on the mesh. The four-phonon rates are sampled at random, so the lifetime and share of a mode that is scattered mostly that way can be far off.", "Tunnelling between branches is in the conductivity, and is left out of the shares of the heat and of the medians.", "The 4f levels of Tb, which scatter phonons and hold heat in a real crystal, are left out.", "Wavevectors q are in the reciprocal axes of the conventional cell.", "Our tests of these vibrations against measurement had no crystal with a partly filled 4f shell in the core.", "The remaining notes are on the crystal's structure and ground state.", "Tb is calculated as trivalent, with its 4f electrons held in the core, so their moment and levels are left out. Its PAW file is pslibrary's, regenerated with an added f projector that was set by agreement with VASP.", "Tb's filled 4f level can really lie above the anions' bands, and narrow the gap greatly.", "The gap in r²SCAN is usually too narrow, unless a real 4f level lies inside it."], "caution": "Some of these results are doubtful; see the notes after them.", "values": {"conductivity_W_per_m_K": 1.3, "conductivity_by_axis_W_per_m_K": {"a": 1.3, "b": 1.0, "c": 1.5}, "principal_conductivities_W_per_m_K": [1.0, 1.3, 1.5], "isotopically_pure_conductivity_W_per_m_K": 1.3, "conductivity_in_100_nm_grains_W_per_m_K": 1.2, "conductivity_by_axis_within_one_100_nm_grain_W_per_m_K": {"a": 1.2, "b": 0.93, "c": 1.4}, "frequency_below_which_heat_is_carried_in_100_nm_grains_cm-1": {"50%": 58, "90%": 196}, "percent_of_heat_by_the_lowest_three_branches_in_100_nm_grains": 68, "lattice_thermal_diffusivity_mm2_per_s": 0.66, "isochoric_heat_capacity_MJ_per_m3_K": 1.96, "heat_carriers": {"median_free_path_nm": 4.7, "median_speed_km_per_s": 2.3, "median_lifetime_ps": 2.0, "percent_of_heat_capacity_that_carries_half_the_heat": 2.2}, "frequency_below_which_heat_is_carried_cm-1": {"50%": 55, "90%": 186}, "percent_of_heat_by_frequency_cm-1": {"0 to 25": 16, "25 to 50": 29, "50 to 75": 23, "75 to 100": 9, "100 to 125": 5, "125 to 150": 3, "150 to 175": 4, "175 to 200": 3, "200 to 225": 2, "225 to 250": 1, "over 250": 5}, "percent_of_heat_by_branch": {"1": 26, "2": 24, "3": 21, "4": 4, "5": 2, "6": 2, "7 to 24": 21}, "modes_that_carry_the_most_heat": [{"branch": 3, "at": "q = (0, 0, 1/9)", "equivalent_wavevectors": 2, "frequency_cm-1": 28, "speed_km_per_s": 4.7, "lifetime_ps": 12, "percent_of_heat": 1.9}, {"branch": 3, "at": "q = (0, 1/11, 0)", "equivalent_wavevectors": 2, "frequency_cm-1": 20, "speed_km_per_s": 3.7, "lifetime_ps": 19, "percent_of_heat": 1.7}, {"branch": 2, "at": "q = (0, 1/11, 1/9)", "equivalent_wavevectors": 4, "frequency_cm-1": 19, "speed_km_per_s": 2.6, "lifetime_ps": 15, "percent_of_heat": 1.2}, {"branch": 3, "at": "q = (1/7, 0, 0)", "equivalent_wavevectors": 2, "frequency_cm-1": 28, "speed_km_per_s": 4.8, "lifetime_ps": 7.5, "percent_of_heat": 1.1}, {"branch": 3, "at": "q = (0, 1/11, 1/9)", "equivalent_wavevectors": 4, "frequency_cm-1": 37, "speed_km_per_s": 4.6, "lifetime_ps": 4.8, "percent_of_heat": 1.1}, {"branch": 1, "at": "q = (0, 0, 1/9)", "equivalent_wavevectors": 2, "frequency_cm-1": 12, "speed_km_per_s": 2.5, "lifetime_ps": 27, "percent_of_heat": 1.1}, {"branch": 3, "at": "q = (1/7, 1/11, 0)", "equivalent_wavevectors": 4, "frequency_cm-1": 34, "speed_km_per_s": 4.4, "lifetime_ps": 5.1, "percent_of_heat": 1.1}, {"branch": 2, "at": "q = (1/7, 1/11, 0)", "equivalent_wavevectors": 4, "frequency_cm-1": 21, "speed_km_per_s": 2.8, "lifetime_ps": 12, "percent_of_heat": 1.0}], "heat_capacity_weighted_anharmonic_linewidth_percent_of_frequency": 6.5, "cubic_forces_at_classical_thermal_displacements_percent_of_harmonic": 25, "four_phonon_percent_of_heat_carrying_phonons_scattering": 15, "tunnelling_percent_of_conductivity": 23}, "structure": {"cell": {"a": 8.884, "b": 5.808, "c": 6.827, "beta": 109.79}, "sites": [["Tb", "4e", 0, 0.2316, 0.25], ["Cl", "8f", 0.1896, 0.4732, 0.6059], ["F", "4a", 0, 0, 0]], "relaxed_in": "r²SCAN", "starting_structure": "a calculated one from the Materials Project"}, "ground_state": {"method": "r²SCAN", "program": "our DFT code", "energy_above_hull_meV_per_atom": 2, "magnetic_order_without_4f_moments": "none"}, "notes_on_the_results": {"notes": ["The direction of the lowest principal value lies along b.", "The conductivity would be 19% higher without four-phonon scattering, and unchanged in the relaxation-time approximation.", "Our own correction for the longest sound waves, which phono3py's mesh samples poorly, gives 7% of the conductivity.", "The grains' walls are taken to scatter every phonon. The conductivity in grains includes 0.29 W/(m K) of tunnelling, which was calculated again with the walls' scattering added to the modes' widths. The values by axis within one grain include tunnelling.", "Tunnelling isn't calculated again for the mean values without four-phonon scattering and with one isotope of each element, but is held at 0.29 W/(m K).", "By the fitted force constants, the lowest optical mode at Γ is 79 cm⁻¹, with 100% of its kinetic energy on Cl; and the lowest mode of the waves that double the cell, at the zone-boundary point q = (1, 0, 0), is 49 cm⁻¹, with 67% of its kinetic energy on Cl and 26% on F. A mode can be low because its atoms are heavy, so these shares needn't show which atom is held most loosely.", "At 600 K its phonons are strongly damped. Heat then also shifts their frequencies, which is left out, and can change the value by a third or more.", "A separate calculation of its harmonic spectrum, by frozen waves, found no imaginary mode at its own wavevectors."]}, "run_times": {"this_property": ["Drawing of randomly displaced supercells: 2 s on 4 vCPUs (Intel Xeon).", "Our DFT code, r²SCAN single point, 180 runs: from 9 s (24 atoms, 2×2×2 k-mesh) to 35 s (40 atoms, 2×2×2 k-mesh) on 4 vCPUs (AMD EPYC), summing to 55 min.", "Our DFT code, r²SCAN single point, 2 runs (40 atoms, 12 k-points): 15 s each on 16 vCPUs (AMD EPYC).", "Our DFT code, r²SCAN DFPT permittivity and Born charges with their ground state (8 atoms, 72 k-points, 288-point k-mesh for the field's response in a reduced basis, 480-point k-mesh for the sum of the electric susceptibility): 70 s on 16 vCPUs (AMD EPYC).", "phono3py and FourPhonon, phonon Boltzmann transport with three-phonon scattering and randomly sampled four-phonon processes, after a fit of force constants to given forces (8 atoms, 1,386 three-phonon q-points): 6.6 min on 16 vCPUs (AMD EPYC).", "Together these used 5.9 vCPU-hours."]}}